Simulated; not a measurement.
{"formula": "RbAg2ReCl8", "space_group": "P-1", "property": "band gap", "method": {"name": "HSE06, without phonons or spin–orbit coupling", "program": "dft", "known_error": "In our tests HSE06 and r²SCAN disagreed on which magnets are half-metals, as on Co₂MnSi and Co₂FeSi, and we have no test of one spin's gap against measurement."}, "notes": ["HSE06 exaggerates a metal's splitting of the spins, and can make a half-metal of one that really has no such gap, or no moments.", "The calculation keeps the crystal's symmetry, so it could miss a gap that needs orbitals or charges to order, or atoms to pair.", "Spin–orbit coupling, which is left out, can open a gap in a partly filled 4d or 5d shell.", "The remaining notes are on the crystal's structure and ground state.", "Without a U, r²SCAN+rVV10 can turn an insulating oxide or halide with moments into a metal.", "The magnetic orders were compared without spin–orbit coupling, which is strong on Re, and can change which is lowest.", "r²SCAN+rVV10 can give a metal moments that are too large, or that the real one lacks, and can choose the wrong order."], "caution": "The crystal's structure or ground state is in some doubt; see the notes after the results.", "values": {"band_gap_eV": 0.0, "gap_of_one_spin_eV": 2.85}, "structure": {"cell": {"a": 6.386, "b": 6.283, "c": 7.761, "alpha": 76.17, "beta": 87.24, "gamma": 86.97}, "sites": [["Rb", "1a", 0, 0, 0], ["Ag", "2i", 0.5093, 0.5054, 0.231], ["Re", "1g", 0, 0.5, 0.5], ["Cl", "2i", 0.0134, 0.5471, 0.7897], ["Cl", "2i", 0.1785, 0.8231, 0.3959], ["Cl", "2i", 0.3214, 0.294, 0.5394], ["Cl", "2i", 0.4875, 0.2141, 0.0635]], "relaxed_in": "r²SCAN+rVV10", "starting_structure": "a calculated one from the Alexandria database"}, "ground_state": {"method": "r²SCAN+rVV10", "program": "dft", "energy_above_hull_meV_per_atom": 53, "band_gap_eV": 0.0, "band_gap_with_spin_orbit_eV": 0.0, "magnetic_order": "ferromagnetic"}, "notes_on_the_results": {"notes": ["The bands touch, cross or nearly do, so any gap is under 0.05 eV.", "The band edges aren't followed once the gap has closed, so how far the bands overlap or have crossed is unknown.", "It is a half-metal in HSE06: the minority spin has a gap of 2.85 eV, with the Fermi level about 0.5 eV above the gap's lower edge.", "In r²SCAN+rVV10 it is a half-metal too.", "The remaining notes are on the crystal's structure and ground state.", "The crystal's relaxation moved far from the starting structure.", "The ground state's Fermi level lies about 0.4 eV below a gap of about 0.9 eV, with 1 hole between them for every 12 atoms."]}, "run_times": {"this_property": ["HSE06 single point with band energies, 2 runs (12 atoms, 54 k-points, bands at 13 k-points, spin-polarised): 62 to 71 s each on 32 vCPUs (Intel Xeon).", "PBEsol+U single point, 6 runs (12 atoms, 12 k-points, spin-polarised): 6 to 18 s each on 4 vCPUs, summing to 78 s.", "PBEsol+U search for the lowest filling of the orbitals (12 atoms, 12 k-points, spin-polarised, light settings): 17 s on 4 vCPUs (Intel Xeon).", "Together these used 77 vCPU-minutes."]}}